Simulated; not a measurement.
{"formula": "Ca2SnO4", "space_group": "Imma", "property": "point defect", "of": {"defect": "Li on Ca's site", "site": ["Ca", "4e", 0, 0.25, 0.6114]}, "method": {"name": "DD-RSH-CAM supercell at one k-point, with the atoms held where r²SCAN left them after a search in PBEsol, and corrected for its size", "program": "VASP 6.6.1, with our DFT code for the band gap and the permittivities, and pydefect 0.10.1 for the correction", "known_error": "Four deep acceptors' levels were 0.4 to 1.2 eV deeper than measured."}, "notes": ["Charges from +1 to −1 were calculated, in a supercell of 70 atoms whose images lie 9.5 Å apart. There, at one mean-value k-point, away from Γ, VASP relaxed eleven defect structures with PBEsol, and then, with r²SCAN, the best at each charge that the defect held. A relaxation stops, often at its first step in the second functional, once it is predicted to gain under 4 meV more in the first or 8 meV in the second, and that gain is counted. One that runs out of steps may have up to 50 meV left. The size correction (after Kumagai and Oba) uses a static permittivity of 8.2 to 10.6 by axis. Of two sites it is on the one that is lowest at a charge of −1, by 0.16 eV in PBEsol. Its other charges were started only there, and on another site its levels may differ.", "VASP then ran DD-RSH-CAM on three of the defect's structures and on the perfect cell, with the atoms held. Those are the states that were stable in r²SCAN or might become so, and the hybrid hasn't tested any other charge. The valence-band top is the perfect cell's highest level, moved by r²SCAN's step from its k-point to the true top, and the gap of 5.5 eV is DD-RSH-CAM's by our DFT code. These values leave out spin–orbit coupling, which hardly changes the ground state's gap. DD-RSH-CAM's share of exact exchange falls from 100% at short range to 29% at long range, which is the inverse of the crystal's electronic permittivity, and is half way between at 0.3 Å.", "This Li has no valence electron left to give once the defect's charge is −1, so at +1 the further holes are on the host's atoms. Only the nearest neighbours are listed, so longer bonds may be left out.", "The remaining notes are on the crystal's structure and ground state.", "The gap in r²SCAN is typically 20 to 30% too narrow, by our tests."], "caution": "Some of these results are doubtful; see the notes after them.", "values": {"host_band_gap_eV": 5.48, "stable_charges": [1, 0, -1], "further_charges_may_be_stable": true, "transition_levels": [{"charges": "+1/0", "above_valence_band_eV": 1.56, "below_conduction_band_eV": 3.91}, {"charges": "0/-1", "above_valence_band_eV": 2.15, "below_conduction_band_eV": 3.33}]}, "structure": {"cell": {"a": 6.474, "b": 6.645, "c": 9.523}, "sites": [["Ca", "4a", 0, 0, 0], ["Ca", "4e", 0, 0.25, 0.6114], ["Sn", "4c", 0.25, 0.25, 0.25], ["O", "8h", 0, 0.0373, 0.2486], ["O", "8i", 0.24, 0.25, 0.0364]], "relaxed_in": "r²SCAN", "starting_structure": "a guess, made by putting other elements into another crystal's structure, and relaxing or resizing it with learned potentials"}, "ground_state": {"method": "r²SCAN", "program": "our DFT code", "energy_above_hull_meV_per_atom": 77, "magnetic_order": "none"}, "notes_on_the_results": {"notes": ["As the Fermi level rises through the gap, the defect's charge goes from +1 to 0, then −1. (+1/0) lies 1.56 eV above the valence-band top and 3.91 eV below the conduction-band bottom. (0/−1) lies 2.15 eV above the valence-band top and 3.33 eV below the conduction-band bottom.", "Counting from the valence-band top, the study from r²SCAN's energies, in HSE06's gap of 3.7 eV, has (0/−1) at 1.11 eV. That puts (0/−1) 2.63 eV below HSE06's conduction-band bottom. That study's energy at a charge of 0 isn't plain r²SCAN's, whose self-interaction tends to spread a carrier. The trapped hole's energy is taken from its orbital, as calculated in the same structure without that carrier.", "At a charge of −1, it has 2 O at 1.93 Å, where Ca had 4 O at 2.19 to 2.33 Å (of which 2 O are now 2.57 Å away), and lies 0.4 Å off the site. At a charge of 0, with one unpaired electron and 90% of the atoms' spin on one O, it has 4 O at 1.92 to 2.50 Å, where Ca had 4 O at 2.19 to 2.33 Å. At a charge of +1, it has 3 O at 1.88 to 2.18 Å, where Ca had 4 O at 2.19 to 2.33 Å (of which 1 O is now 3.10 Å away), and lies 0.8 Å off the site, and one O atom has moved 1.5 Å off its site, and two O have formed a bond of 1.54 Å.", "At a charge of +1, DD-RSH-CAM leaves a force of 1.2 eV/Å, net of any in the perfect cell, on an atom, so that state might gain up to some tenths of an eV by relaxing. With self-interaction taken out, the study in r²SCAN traps a hole 1.11 eV from the valence-band top, at a charge of 0. Methods can differ by half an eV or more on such a carrier, even on one structure.", "No starting structure put a second hole into the first one's distortion, so a state with two may lie lower than any here, which would deepen its level or add one.", "In the study in r²SCAN, the last hole at a charge of +1 is bound hardly more deeply, if at all, than one that traps itself in the perfect crystal, which gains 0.35 eV with its self-interaction avoided. So it may belong or pass to the host, and that charge may not be stable. In our tests on nine oxides of Zn, Cd or main-group metals, DD-RSH-CAM's gap was always wider than the measured one, by 0.7 eV on average. So this gap may be too wide, and levels may lie nearer one edge or both than is given.", "The remaining notes are on the crystal's structure and ground state.", "The crystal lies 77 meV per atom above another structure of this formula, a measured one (COD 1529022) in space group Pbam."]}, "run_times": {"this_property": ["Our DFT code, r²SCAN DFPT permittivity and Born charges with their ground state (14 atoms, 48 k-points, further k-points of its own for the field's response): 9 s on 16 vCPUs (AMD EPYC).", "Our DFT code, RPA@r²SCAN dielectric matrix at one q-point with its ground state (14 atoms, 4 k-points, 854 empty bands, 150 eV screening cutoff): 29 s on 16 vCPUs (Intel Xeon).", "Our DFT code, DD-RSH-CAM single point (14 atoms, 48 k-points): 54 s on 16 vCPUs (Intel Xeon).", "Our DFT code, DD-RSH-CAM's screened stand-in single point with band energies (14 atoms, 48 k-points, bands at 2 k-points): 83 s on 16 vCPUs (Intel Xeon).", "Our DFT code, r²SCAN single point (14 atoms, 48 k-points): 10 s on 4 vCPUs (AMD EPYC).", "Our DFT code, HSE06 single point with band energies (14 atoms, 48 k-points, bands at 2 k-points): 51 s on 16 vCPUs (AMD EPYC).", "Our DFT code, r²SCAN single point with band energies (14 atoms, 5×5×5 k-mesh, bands at 4 k-points): 15 s on 4 vCPUs (AMD EPYC).", "Our DFT code, r²SCAN DFPT Γ-point phonons, permittivity and Born charges with their ground state (14 atoms, 48 k-points, further k-points of its own for the field's response): 21 s on 16 vCPUs (AMD EPYC).", "pydefect, finite-size charge corrections, 18 runs: 2 to 3 s each on 4 vCPUs (AMD EPYC), summing to 40 s.", "Its runs, timed or not, include those on the perfect crystal, and the semilocal search for the defect's structures."]}}